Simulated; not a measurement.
{"formula": "CoTiO3", "space_group": "R-3", "property": "the gap in a hybrid made for molecules, with unscreened exchange at long range", "method": {"name": "a long-range corrected hybrid, starting from the crystal as relaxed in r²SCAN+U (U = 2.3 eV on Co and 1.4 eV on Ti)", "program": "dft", "settings": {"hybrid": "CAM-B3LYP"}, "run_in": "CAM-B3LYP", "as_run": ["The DFT code calculated the crystal as relaxed in r²SCAN+U, with no atom moved and in its magnetic order, in CAM-B3LYP, which has 19% exact exchange at short range and 65% at long range, with parameters fitted to molecules."], "in_general": "CAM-B3LYP (Yanai et al., 2004) and LC-ωPBE (Vydrov and Scuseria, 2006) lack a crystal's screening. Spin–orbit coupling and zero-point motion are left out. Allowing for those, in our tests CAM-B3LYP's gaps were 1 to 3 eV too wide in semiconductors and main-group oxides, and LC-ωPBE's 4 to 5, reaching 5 and 7 with partly filled d shells. CAM-B3LYP was within about 1 eV in alkali halides and alkaline-earth fluorides. The DFT code gives the levels and the moments. Our own scripts find the band edges, taking levels between the k-mesh's points from a like hybrid of shorter range."}, "notes": ["The DFT code calculated the crystal as relaxed in r²SCAN+U, with no atom moved and in its magnetic order, in CAM-B3LYP, which has 19% exact exchange at short range and 65% at long range, with parameters fitted to molecules."], "values": {"band_gap_by_CAM-B3LYP_in_eV": 6.97}, "structure": {"cell": {"a": 5.08, "c": 13.897}, "sites": [["Co", "6c", 0, 0, 0.1432], ["Ti", "6c", 0, 0, 0.3546], ["O", "18f", 0.0183, 0.3719, 0.9208]], "relaxed_in": "r²SCAN+U (U = 2.3 eV on Co and 1.4 eV on Ti)", "starting_structure": "a measured one from the Crystallography Open Database"}, "notes_on_the_results": {"notes": ["Band gap (CAM-B3LYP): 6.97 eV, indirect. The least direct gap is 7.00 eV. That is in the zone of the magnetic cell, which is twice as large as the crystal's primitive cell and folds its bands. r²SCAN+U's own gap is 2.88 eV, and its least direct gap is 2.90 eV.", "Moments in CAM-B3LYP: Co 2.60 (2.59 before) μB, with a net moment of 0.00 μB per formula unit."]}, "run_times": {"this_calculation": ["CAM-B3LYP single point (20 atoms, 32 k-points, spin-polarised): 91 s on 16 vCPUs (Intel Xeon)."]}}